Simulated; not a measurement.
{"formula": "Rb2GeB4O9", "space_group": "P2_1", "property": "refractive index and optical absorption", "method": {"name": "r²SCAN by independent particles, moved to HSE06's gap, without excitons, local fields, phonons or spin–orbit coupling", "program": "dft", "known_error": "In our tests on 54 crystals with direct gaps over 1.2 eV, it missed the refractive index measured below the gap by 3% on average, while Abbe numbers were about a quarter too high, and absorption near the edge was often only half the measured."}, "notes": ["The onsets share the error of HSE06's gap. In our tests on 19 crystals other than halides to which it gave over 6 eV, HSE06 missed the measured gap, mostly an edge of absorption, by 0.65 eV on average, and was usually too narrow.", "The remaining notes are on the crystal's structure and ground state.", "The gap in r²SCAN is typically 20 to 30% too narrow, by our tests."], "values": {"refractive_index_at_long_wavelengths": 1.56, "electronic_permittivity": 2.42, "refractive_index_at_589_nm": 1.57, "refractive_index_at_589_nm_by_polarisation": {"along b": 1.55, "at 21° from c": 1.57, "at 21° from a": 1.58}, "birefringence_at_long_wavelengths": 0.024, "birefringence_at_589_nm": 0.025, "abbe_number": 75, "onset_of_direct_absorption_at_1_per_μm_eV": 6.66, "onset_above_band_gap_eV": 0.63, "onset_of_direct_absorption_at_10_per_μm_eV": 7.96, "direct_absorption_at_589_nm_per_μm": 0, "efficiency_of_an_ideal_solar_cell_0.5_μm_thick_by_direct_absorption_percent": 0.0}, "structure": {"cell": {"a": 6.623, "b": 9.941, "c": 13.247, "beta": 90.39}, "sites": [["Rb", "2a", 0.2069, 0, 0.1266], ["Rb", "2a", 0.2456, 0.7248, 0.3843], ["Rb", "2a", 0.2719, 0.7218, 0.8643], ["Rb", "2a", 0.2787, 0.9426, 0.6182], ["Ge", "2a", 0.2424, 0.2161, 0.3699], ["Ge", "2a", 0.2553, 0.2257, 0.8837], ["B", "2a", 0.0062, 0.5281, 0.1754], ["B", "2a", 0.0985, 0.5527, 0.6613], ["B", "2a", 0.1578, 0.39, 0.0442], ["B", "2a", 0.1634, 0.4115, 0.5157], ["B", "2a", 0.3063, 0.3907, 0.2074], ["B", "2a", 0.3637, 0.4173, 0.7447], ["B", "2a", 0.4303, 0.5495, 0.5934], ["B", "2a", 0.4559, 0.5297, 0.0754], ["O", "2a", 0.0155, 0.9754, 0.9195], ["O", "2a", 0.0224, 0.4637, 0.5792], ["O", "2a", 0.0643, 0.1314, 0.2967], ["O", "2a", 0.0826, 0.3095, 0.9591], ["O", "2a", 0.0916, 0.3115, 0.4531], ["O", "2a", 0.1169, 0.1332, 0.7932], ["O", "2a", 0.1419, 0.4825, 0.2448], ["O", "2a", 0.1696, 0.4614, 0.7464], ["O", "2a", 0.2336, 0.3087, 0.1253], ["O", "2a", 0.2657, 0.6331, 0.6264], ["O", "2a", 0.3159, 0.4854, 0.0073], ["O", "2a", 0.3589, 0.4542, 0.5122], ["O", "2a", 0.3909, 0.3123, 0.2894], ["O", "2a", 0.4028, 0.1248, 0.4495], ["O", "2a", 0.4158, 0.1287, 0.9609], ["O", "2a", 0.4294, 0.3208, 0.8133], ["O", "2a", 0.4744, 0.4813, 0.1711], ["O", "2a", 0.494, 0.9637, 0.3203]], "relaxed_in": "r²SCAN", "starting_structure": "a measured one from the Crystallography Open Database"}, "ground_state": {"method": "r²SCAN", "program": "dft", "energy_above_hull_meV_per_atom": 0, "magnetic_order": "none"}, "notes_on_the_results": {"notes": ["Every transition is moved up by 1.13 eV, which makes the least direct gap 6.03 eV, as in HSE06. That is also its band gap.", "The transition across r²SCAN's least direct gap, at Γ, is weak: its Kane energy 2|p|²/m is 0.34 eV, as a mean over polarisations. That is summed over the 4 transitions within about 0.03 eV of the lowest. No transition at that point up to 3.0 eV higher has a mean Kane energy of 1 eV.", "Direct absorption that is under 1 per μm, but can still matter in a thick piece, begins at the least direct gap of 6.03 eV.", "Some polarisation reaches 1 per μm at 6.24 eV, and at 6.83 eV all of them do, a spread of 0.59 eV. The first polarisation lies at 40° from a and the last along b, 90° apart. In between, the strongest absorption falls back to 1.1 per μm, at 6.48 eV.", "Up to 13 eV, the mean ε₂, smoothed by 0.1 eV, has peaks of 1.9 at 10.9 eV and 1.9 at 12.1 eV."]}, "run_times": {"this_property": ["HSE06 single point with band energies (64 atoms, 8 k-points, bands at 5 k-points): 47 s on 32 vCPUs (AMD EPYC).", "r²SCAN single point with independent-particle optics (64 atoms, 24 k-points, 12-point k-mesh for the optics, 383 bands, k·p interpolation between the k-points): 78 s on 16 vCPUs (AMD EPYC).", "r²SCAN single point with independent-particle optics (64 atoms, 24 k-points, 1 k-point for the optics, 118 empty bands): 62 s on 16 vCPUs (AMD EPYC).", "Together these used 62 vCPU-minutes."]}}